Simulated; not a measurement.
{"formula": "Pt2SnS6", "space_group": "C2/m", "property": "infrared spectrum", "method": {"name": "r²SCAN+rVV10, from the harmonic vibrations at Γ and the Born charges, with the response to a field in r²SCAN", "program": "dft", "known_error": "In our tests of r²SCAN on 200 measured infrared and Raman lines of 41 crystals, half of the frequencies were within 1.6% and nine in ten within 7%, soft ones worst, but no intensity was compared with a measurement."}, "notes": ["By symmetry, the optical modes are 8Ag + 4Bg, seen in Raman spectra alone; and 4Au + 8Bu, seen in infrared spectra alone.", "Only a few kinds of bond are examined in naming a mode's motion, so it may also stretch others.", "The lines are at their harmonic, transverse frequencies. Stability away from Γ wasn't calculated. Intensities are areas, averaged over directions and for a mole of the formula as it's written. A relative one has the largest as 100, and is null where symmetry forbids the line. Brackets give the direction of the field that is absorbed. Only the main shares of the kinetic energy are given.", "The values leave out spin–orbit coupling.", "The remaining notes are on the crystal's structure and ground state.", "The gap in r²SCAN+rVV10 is typically 20 to 30% too narrow, by our tests."], "structure": {"cell": {"a": 11.417, "b": 3.579, "c": 9.937, "beta": 113.78}, "sites": [["Pt", "4i", 0.3312, 0, 0.6641], ["Sn", "2a", 0, 0, 0], ["S", "4i", 0.0165, 0, 0.2647], ["S", "4i", 0.3206, 0, 0.42], ["S", "4i", 0.3257, 0, 0.9016]], "relaxed_in": "r²SCAN+rVV10", "starting_structure": "a calculated one from the Alexandria database"}, "values": {"infrared_active_lines": 12, "strongest_line_cm-1": 282, "its_intensity_km_per_mol": 535, "total_intensity_km_per_mol": 1621, "highest_polar_longitudinal_frequency_cm-1": 356, "lines": [{"frequency_cm-1": 81, "symmetry": "Bu (⊥ b)", "relative_intensity": 1, "raman_active": false, "kinetic_energy": "Sn 56%, S 26%, Pt 19%"}, {"frequency_cm-1": 88, "symmetry": "Ag", "relative_intensity": null, "raman_active": true, "kinetic_energy": "Pt 78%, S 22%"}, {"frequency_cm-1": 93, "symmetry": "Au (∥ b)", "relative_intensity": 11, "raman_active": false, "kinetic_energy": "Sn 64%, S 19%, Pt 18%"}, {"frequency_cm-1": 107, "symmetry": "Bg", "relative_intensity": null, "raman_active": true, "kinetic_energy": "Pt 78%, S 22%"}, {"frequency_cm-1": 159, "symmetry": "Bu (⊥ b)", "relative_intensity": 30, "raman_active": false, "kinetic_energy": "Sn 66%, S 18%, Pt 16%"}, {"frequency_cm-1": 161, "symmetry": "Ag", "relative_intensity": null, "raman_active": true, "kinetic_energy": "Pt 82%, S 18%"}, {"frequency_cm-1": 228, "symmetry": "Bg", "relative_intensity": null, "raman_active": true, "kinetic_energy": "S 97%"}, {"frequency_cm-1": 243, "symmetry": "Au (∥ b)", "relative_intensity": 47, "raman_active": false, "kinetic_energy": "S 81%, Sn 19%"}, {"frequency_cm-1": 266, "symmetry": "Bu (⊥ b)", "relative_intensity": 4, "raman_active": false, "kinetic_energy": "S 80%, Sn 18%"}, {"frequency_cm-1": 279, "symmetry": "Ag", "relative_intensity": null, "raman_active": true, "kinetic_energy": "S 97%"}, {"frequency_cm-1": 282, "symmetry": "Bu (⊥ b)", "relative_intensity": 100, "raman_active": false, "kinetic_energy": "S 77%, Pt 20%", "motion": "stretches Pt–S"}, {"frequency_cm-1": 290, "symmetry": "Bg", "relative_intensity": null, "raman_active": true, "kinetic_energy": "S 88%", "motion": "stretches Pt–S"}, {"frequency_cm-1": 292, "symmetry": "Au (∥ b)", "relative_intensity": 32, "raman_active": false, "kinetic_energy": "S 93%", "motion": "stretches Pt–S"}, {"frequency_cm-1": 301, "symmetry": "Ag", "relative_intensity": null, "raman_active": true, "kinetic_energy": "S 84%, Pt 16%", "motion": "stretches Pt–S"}, {"frequency_cm-1": 306, "symmetry": "Ag", "relative_intensity": null, "raman_active": true, "kinetic_energy": "S 89%", "motion": "stretches Pt–S"}, {"frequency_cm-1": 307, "symmetry": "Bg", "relative_intensity": null, "raman_active": true, "kinetic_energy": "S 92%", "motion": "stretches Pt–S"}, {"frequency_cm-1": 308, "symmetry": "Au (∥ b)", "relative_intensity": 49, "raman_active": false, "kinetic_energy": "S 80%, Pt 19%", "motion": "stretches Pt–S"}, {"frequency_cm-1": 318, "symmetry": "Bu (⊥ b)", "relative_intensity": 7, "raman_active": false, "kinetic_energy": "S 88%", "motion": "stretches Pt–S"}, {"frequency_cm-1": 322, "symmetry": "Ag", "relative_intensity": null, "raman_active": true, "kinetic_energy": "S 92%", "motion": "stretches Pt–S"}, {"frequency_cm-1": 328, "symmetry": "Bu (⊥ b)", "relative_intensity": 20, "raman_active": false, "kinetic_energy": "S 81%, Sn 15%"}, {"frequency_cm-1": 330, "symmetry": "Ag", "relative_intensity": null, "raman_active": true, "kinetic_energy": "S 98%"}, {"frequency_cm-1": 339, "symmetry": "Bu (⊥ b)", "relative_intensity": 0, "raman_active": false, "kinetic_energy": "S 81%", "motion": "stretches Pt–S"}, {"frequency_cm-1": 351, "symmetry": "Ag", "relative_intensity": null, "raman_active": true, "kinetic_energy": "S 100%", "motion": "stretches Pt–S"}, {"frequency_cm-1": 356, "symmetry": "Bu (⊥ b)", "relative_intensity": 0, "raman_active": false, "kinetic_energy": "S 93%", "motion": "stretches Pt–S"}]}, "ground_state": {"method": "r²SCAN+rVV10", "program": "dft", "energy_above_hull_meV_per_atom": 0, "magnetic_order": "none"}, "notes_on_the_results": {"notes": ["The Born charges, as means over directions and each element's atoms, are 1.17 for Pt, 4.14 for Sn and −1.08 for S. A line's dipole needn't follow from the mean Born charges, since their principal values run from −0.23 to 2.55 for Pt, from 1.63 to 6.20 for Sn and from −2.52 to 0.12 for S."]}, "run_times": {"this_property": ["r²SCAN+rVV10 finite-difference Γ-point phonons with their ground state (9 atoms, 120 k-points): 55 s on 16 vCPUs (AMD EPYC).", "r²SCAN DFPT permittivity and Born charges with their ground state (9 atoms, 120 k-points, further k-points of its own for the field's response): 32 s on 16 vCPUs (AMD EPYC).", "Together these used 23 vCPU-minutes."]}}